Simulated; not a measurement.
{"formula": "C13H10Cl2O3S", "space_group": "P-1", "property": "effective masses", "method": {"name": "r²SCAN+rVV10 without spin–orbit coupling or phonons, as the bare bands' conductivity masses, averaged over each edge's carriers at 300 K", "program": "The DFT code and BoltzTraP2 26.3.1"}, "notes": ["A carrier's mass is the harmonic mean over directions.", "The distance to the next band is the least at one k-point, among the states within 0.1 eV of the edge.", "A density-of-states mass gives the effective density of states at 300 K, and can lie under the conductivity mass where a band isn't parabolic.", "Coordinates of k are in the reciprocal axes of the conventional cell.", "The remaining notes are on the crystal's structure and ground state.", "In a crystal of molecules, the gap in r²SCAN+rVV10 was typically 35 to 45% narrower than by G₀W₀ in our tests."], "values": {"electron_mass_mₑ": 7.5, "electron_masses_by_direction_mₑ": {"at 13° from the normal to the ab plane": 4.7, "at 5° from the normal to the bc plane": 6.7, "at 6° from b": 26}, "electron_density_of_states_mass_mₑ": 7.4, "effective_density_of_conduction_states_at_300_K_per_cm3": 5e+20, "conduction_bottom_at": "zone-boundary point k = (0.5, −0.5, 0.5)", "distance_to_the_next_conduction_band_eV": 0.01, "hole_mass_mₑ": 17, "hole_masses_by_direction_mₑ": {"at 18° from a": 8.9, "at 17° from [011]": 24, "at 23° from b": 46}, "hole_density_of_states_mass_mₑ": 14, "effective_density_of_valence_states_at_300_K_per_cm3": 1.3e+21, "valence_top_at": "zone-boundary point k = (0.5, −0.5, 0)", "distance_to_the_next_valence_band_eV": 0.0}, "structure": {"cell": {"a": 7.712, "b": 8.33, "c": 10.471, "alpha": 99.31, "beta": 94.83, "gamma": 105}, "sites": [["C", "2i", 0.0404, 0.2664, 0.0576], ["C", "2i", 0.0476, 0.5975, 0.7459], ["C", "2i", 0.0721, 0.3287, 0.1922], ["C", "2i", 0.1147, 0.7198, 0.0139], ["C", "2i", 0.1726, 0.1892, 0.9924], ["C", "2i", 0.2005, 0.5843, 0.8202], ["C", "2i", 0.2427, 0.913, 0.4534], ["C", "2i", 0.2361, 0.6455, 0.9543], ["C", "2i", 0.2672, 0.7577, 0.4006], ["C", "2i", 0.3018, 0.9885, 0.5833], ["C", "2i", 0.3481, 0.6735, 0.4812], ["C", "2i", 0.3837, 0.9034, 0.6625], ["C", "2i", 0.4045, 0.7449, 0.612], ["H", "2i", 0.0231, 0.5497, 0.6416], ["H", "2i", 0.1165, 0.1204, 0.8937], ["H", "2i", 0.1406, 0.7697, 0.1179], ["H", "2i", 0.1924, 0.3192, 0.2483], ["H", "2i", 0.2151, 0.103, 0.0485], ["H", "2i", 0.2245, 0.7026, 0.2984], ["H", "2i", 0.2949, 0.2878, 0.986], ["H", "2i", 0.2852, 0.1114, 0.6218], ["H", "2i", 0.3554, 0.6342, 1.0106], ["H", "2i", 0.3669, 0.5512, 0.4435], ["O", "2i", 0.2588, 0.3813, 0.6235], ["O", "2i", 0.4769, 0.4531, 0.8271], ["O", "2i", 0.486, 0.6618, 0.6935], ["S", "2i", 0.3537, 0.4986, 0.7393], ["Cl", "2i", 0.1379, 0.0182, 0.3549], ["Cl", "2i", 0.4629, 0.9969, 0.8233]], "relaxed_in": "r²SCAN+rVV10", "starting_structure": "a measured one from the Crystallography Open Database"}, "ground_state": {"method": "r²SCAN+rVV10", "program": "dft", "energy_above_hull_meV_per_atom": 261, "magnetic_order": "none"}, "notes_on_the_results": {"notes": ["The valence band comes within 0.02 eV of its top at the zone-boundary point k = (0.5, −0.5, 0.5) too."], "on_the_method": {"known_error": "We have no test on crystals of molecules or on bands as narrow as its electrons' and holes', whose masses depend strongly on the functional, and whose real carriers often hop as small polarons."}}, "run_times": {"this_property": ["r²SCAN+rVV10 single point with band energies, 6 runs (58 atoms, 18 k-points): from 8 s (bands at 1 k-point) to 2.0 min (bands at 320 k-points) on 16 vCPUs (Intel Xeon), summing to 5.4 min.", "BoltzTraP2, band interpolation and Boltzmann transport (58 atoms, 8 bands, 329 irreducible k-points): 4 s on 4 vCPUs (Intel Xeon).", "Together these used 87 vCPU-minutes."]}}